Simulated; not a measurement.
{"series": "Cl₂ in amorphous films", "what_changes": "the film", "about": "These values are gathered from the members' own records, and the series may have further members that aren't given here. A pair of members is compared in the methods that have both. The methods disagree on it if two put it in opposite orders, each by more than any stated margin, and it's otherwise too close to tell if one is within that margin. Signs are counted likewise. A percentage is null where the mean size is within the margin. Agreement between methods doesn't show that they're right.", "quantities": [{"quantity": "the energy of solution at the lowest site, above the free gas, in eV", "methods_and_checks": ["Plane-wave PAW DFT in VASP 6.6.1, at Γ, as medians over up to five periodic amorphous cells of about 100 to 150 atoms, each with one whole, neutral molecule or atom of the gas. The cells were quenched by a learned potential, or built by bond switching with an assumed chemistry, and then relaxed by DFT. A learned potential proposed the sites and paths, with N₂ standing in for O₂ and NO, and r²SCAN+rVV10 converged those that decide. The other methods are single points at its structures, and r²SCAN alone lacks long-range dispersion. There is no zero-point or thermal term. Only the whole gas is followed. One that reacts with a film may be held more tightly, or pass through in another form, which these values leave out. r²SCAN+rVV10's medians, with zero-point energy, were compared with measurements by marks that were set beforehand. For He, Ne, H₂, O₂, Ar and N₂ in plain, melt-quenched amorphous SiO₂ they're 0.07 eV from silica glass's heats of solution on average, and five bind too strongly. That passes the mark of 0.1 eV, but is 64% of their mean size, so it shows little more than that they're small. SiO₂ of ordinary density that was built by bond switching does the same. No other member was checked."], "members": [{"member": "amorphous GeSe₂", "note": "In 5 of 5 cells, r²SCAN+rVV10 gives -0.32, -0.60, -0.70, -0.50 and -0.67. Doubts: the gas sometimes reacted with the film in DFT, and often in the learned potential; the gas is partly an ion.", "rev-vdW-DF2": -0.66, "PBE0-D3(BJ)": -0.5, "r²SCAN": -0.2}, {"member": "amorphous GeS₂", "note": "In 5 of 5 cells, r²SCAN+rVV10 gives -0.52, -0.57, -0.47, -0.71 and -0.76. Doubts: the gas often reacted with the film in the learned potential.", "r²SCAN+rVV10": -0.57, "rev-vdW-DF2": -0.58, "PBE0-D3(BJ)": -0.51, "r²SCAN": -0.14}, {"member": "amorphous SiOCN with 11% H", "note": "In 5 of 5 cells, r²SCAN+rVV10 gives -0.46, -0.80, -0.60, -0.66 and -0.76. Doubts: the gas sometimes reacted with the film in the learned potential.", "r²SCAN+rVV10": -0.66, "rev-vdW-DF2": -0.69, "PBE0-D3(BJ)": -0.58, "r²SCAN": -0.29}, {"member": "amorphous SiO₂", "note": "In 5 of 5 cells, r²SCAN+rVV10 gives -0.45, -0.63, -0.63, -0.58 and -0.36.", "r²SCAN+rVV10": -0.58, "rev-vdW-DF2": -0.56, "PBE0-D3(BJ)": -0.58, "r²SCAN": -0.2}, {"member": "amorphous SiO₂ of low density", "note": "In 5 of 5 cells, r²SCAN+rVV10 gives -0.54, -0.56, -0.52, -0.48 and -0.51.", "r²SCAN+rVV10": -0.52, "rev-vdW-DF2": -0.48, "PBE0-D3(BJ)": -0.5, "r²SCAN": -0.2}, {"member": "amorphous SiO₂ of ordinary density, built by bond switching", "note": "In 5 of 5 cells, r²SCAN+rVV10 gives -0.49, -0.60, -0.26, -0.58 and -0.50.", "r²SCAN+rVV10": -0.5, "r²SCAN": -0.08}, {"member": "amorphous SiO₂ with one OH group to six Si", "note": "In 5 of 5 cells, r²SCAN+rVV10 gives -0.57, -0.62, -0.36, -0.60 and -0.45.", "r²SCAN+rVV10": -0.57, "rev-vdW-DF2": -0.49, "PBE0-D3(BJ)": -0.49, "r²SCAN": -0.15}, {"member": "amorphous Si₄O₅N₂", "note": "In 5 of 5 cells, r²SCAN+rVV10 gives -0.51, 0.04, -0.51, -0.17 and 0.02. Doubts: the gas sometimes reacted with the film in the learned potential.", "rev-vdW-DF2": -0.01, "PBE0-D3(BJ)": -0.12}, {"member": "amorphous TiSi₂O₆", "note": "In 5 of 5 cells, r²SCAN+rVV10 gives -0.45, -0.63, -0.03, -0.57 and -0.71. Doubts: the gas sometimes reacted with the film in the learned potential; the film settled round the gas.", "r²SCAN+rVV10": -0.57, "PBE0-D3(BJ)": -0.52}, {"member": "amorphous silicon oxycarbide with 9% C and no H", "note": "In 5 of 5 cells, r²SCAN+rVV10 gives -0.68, -0.57, -0.60, -0.65 and -0.66. Doubts: the gas sometimes reacted with the film in the learned potential.", "rev-vdW-DF2": -0.63, "PBE0-D3(BJ)": -0.61, "r²SCAN": -0.24}, {"member": "amorphous sp²-bonded BN", "note": "In 5 of 5 cells, r²SCAN+rVV10 gives -0.62, 0.49, -0.78, -0.85 and 0.01. Doubts: the gas often reacted with the film in the learned potential.", "r²SCAN+rVV10": -0.62, "rev-vdW-DF2": -0.63, "PBE0-D3(BJ)": -0.46, "r²SCAN": -0.03}, {"member": "borophosphosilicate glass with three B and two P to 14 Si", "note": "In 5 of 5 cells, r²SCAN+rVV10 gives -0.36, -0.62, -0.49, -0.44 and -0.53.", "r²SCAN+rVV10": -0.49, "rev-vdW-DF2": -0.39, "r²SCAN": -0.02}, {"member": "densified amorphous SiO₂", "note": "In 5 of 5 cells, r²SCAN+rVV10 gives 0.86, -0.11, 0.22, -0.20 and 0.30. Doubts: the gas sometimes reacted with the film in the learned potential.", "r²SCAN+rVV10": 0.22, "rev-vdW-DF2": 0.42}, {"member": "fluorosilicate glass (SiOF) with 7% F", "note": "In 5 of 5 cells, r²SCAN+rVV10 gives -0.46, -0.49, -0.53, -0.50 and -0.54.", "r²SCAN+rVV10": -0.5, "rev-vdW-DF2": -0.44}, {"member": "hydrogenated amorphous carbon (a-C:H) with 36% H", "note": "In 5 of 5 cells, r²SCAN+rVV10 gives 1.57, 1.59, 1.48, 0.64 and 4.22. Doubts: the gas sometimes reacted with the film in DFT, and often in the learned potential.", "r²SCAN+rVV10": 1.57, "rev-vdW-DF2": 1.62, "PBE0-D3(BJ)": 1.69, "r²SCAN": 2.14}, {"member": "hydrogenated amorphous silicon carbide (SiC:H) with 42% H", "note": "In 3 of 5 cells, r²SCAN+rVV10 gives 0.48, -0.26 and -0.50. Doubts: the gas often reacted with the film in DFT.", "rev-vdW-DF2": -0.25, "r²SCAN": 0.22}, {"member": "hydrogenated amorphous silicon carbonitride (SiCN:H) with 21% H", "note": "In 5 of 5 cells, r²SCAN+rVV10 gives 0.78, -0.51, -0.68, 1.54 and -0.31. Doubts: the gas often reacted with the film in DFT; the gas is partly an ion.", "PBE0-D3(BJ)": -0.22, "r²SCAN": 0.19}, {"member": "hydrogenated amorphous silicon carbonitride (SiCN:H) with 39% H", "note": "In 5 of 5 cells, r²SCAN+rVV10 gives -0.48, -0.38, 0.21, -0.47 and -0.99. Doubts: the gas sometimes reacted with the film in DFT, and often in the learned potential; the gas is partly an ion.", "r²SCAN": -0.04}, {"member": "organosilicate glass (SiCOH) with CH₂ as a quarter of its bridges", "note": "In 5 of 5 cells, r²SCAN+rVV10 gives -0.55, -0.52, -0.60, -0.53 and -0.62. Doubts: the gas sometimes reacted with the film in the learned potential.", "r²SCAN+rVV10": -0.55, "rev-vdW-DF2": -0.56, "PBE0-D3(BJ)": -0.5, "r²SCAN": -0.2}, {"member": "organosilicate glass (SiCOH) with one methyl group to each Si", "note": "In 5 of 5 cells, r²SCAN+rVV10 gives -0.37, -0.38, -0.50, -0.43 and -0.44. Doubts: the gas often reacted with the film in the learned potential.", "r²SCAN": -0.03}, {"member": "organosilicate glass (SiCOH) with one methyl group to three Si", "note": "In 5 of 5 cells, r²SCAN+rVV10 gives -0.49, -0.51, -0.50, -0.58 and -0.54.", "r²SCAN+rVV10": -0.51, "rev-vdW-DF2": -0.5, "PBE0-D3(BJ)": -0.49}, {"member": "organosilicate glass (SiCOH) with two methyl groups to three Si", "note": "In 5 of 5 cells, r²SCAN+rVV10 gives -0.33, -0.44, -0.47, -0.45 and -0.49. Doubts: the gas sometimes reacted with the film in the learned potential.", "r²SCAN": -0.14}, {"member": "phosphosilicate glass with one P to eight Si", "note": "In 5 of 5 cells, r²SCAN+rVV10 gives -0.42, -0.50, -0.64, -0.09 and -0.44.", "r²SCAN+rVV10": -0.44, "r²SCAN": 0.0}, {"member": "porous organosilicate glass (SiCOH) with two methyl groups to three Si", "note": "In 5 of 5 cells, r²SCAN+rVV10 gives -0.43, -0.49, -0.43, -0.46 and -0.49. Doubts: the gas sometimes reacted with the film in the learned potential.", "r²SCAN+rVV10": -0.46, "PBE0-D3(BJ)": -0.42, "r²SCAN": -0.2}]}, {"quantity": "the barrier to permeation, which is the highest energy on the lowest endless path minus the free gas's, in eV", "methods_and_checks": ["Plane-wave PAW DFT in VASP 6.6.1, at Γ, as medians over up to five periodic amorphous cells of about 100 to 150 atoms, each with one whole, neutral molecule or atom of the gas. The cells were quenched by a learned potential, or built by bond switching with an assumed chemistry, and then relaxed by DFT. A learned potential proposed the sites and paths, with N₂ standing in for O₂ and NO, and r²SCAN+rVV10 converged those that decide. The other methods are single points at its structures, and r²SCAN alone lacks long-range dispersion. There is no zero-point or thermal term. Only the whole gas is followed. One that reacts with a film may be held more tightly, or pass through in another form, which these values leave out. r²SCAN+rVV10's medians, with zero-point energy, were compared with measurements by marks that were set beforehand. Plain, melt-quenched amorphous SiO₂ passes, against silica glass. For He, Ne, H₂, O₂, Ar and N₂ the barriers to diffusion are off by 0.11 eV (14%) on average, and the permeabilities, at 200 to 1,000 °C, by a factor of 5. With Kr too, the permeabilities' activation energies are off by 0.16 eV (19%). Ar's barriers are too high, and O₂'s and N₂'s too low. SiO₂ of ordinary density that was built by bond switching is too open: its permeabilities are about 30 times too high, and their activation energies just miss their mark of 25%. A looser set of four barriers to diffusion, whose real films may differ from these cells, is off by 44%, and misses its mark of 35%. He's in amorphous ZrSiO₄ is within 1%, and water's is too low by under 10% in SiO₂ and by about a quarter in porous SiCOH, but H₂'s in hydrogenated carbon is six times too high. Against membranes that probably have pores or defects, with no mark, the activation energies of He and H₂ in SiC:H are six to eight times too high, and in the most methylated SiCOH, He's is about 20% too high and CO₂'s a third of the measured one. So a deposited film may pass a gas far more easily than these cells do. No other member was checked."], "members": [{"member": "amorphous GeS₂", "note": "Doubts: the gas often reacted with the film in the learned potential; in DFT the gas reacts on its path; a cell's highest top wasn't reached; a cell's value may be too low.", "rev-vdW-DF2": 0.55, "PBE0-D3(BJ)": 0.52}, {"member": "amorphous SiOCN with 11% H", "note": "In 2 of 5 cells, r²SCAN+rVV10 gives 0.53 and 0.28. Doubts: the gas sometimes reacted with the film in the learned potential; the cells with no path may be the higher ones.", "rev-vdW-DF2": 0.55}, {"member": "amorphous SiO₂", "rev-vdW-DF2": 1.37, "r²SCAN": 1.7}, {"member": "amorphous SiO₂ of low density", "note": "In 5 of 5 cells, r²SCAN+rVV10 gives -0.18, -0.18, -0.08, 0.81 and -0.10.", "r²SCAN+rVV10": -0.1, "rev-vdW-DF2": -0.02, "PBE0-D3(BJ)": -0.09}, {"member": "amorphous SiO₂ of ordinary density, built by bond switching", "r²SCAN+rVV10": 1.53, "rev-vdW-DF2": 1.61, "PBE0-D3(BJ)": 1.58, "r²SCAN": 2.0}, {"member": "amorphous SiO₂ with one OH group to six Si", "note": "Doubts: a lower path may have been missed; the film settled round the gas.", "rev-vdW-DF2": 1.35, "PBE0-D3(BJ)": 1.36, "r²SCAN": 1.68}, {"member": "amorphous Si₄O₅N₂", "note": "In 5 of 5 cells, r²SCAN+rVV10 gives 2.51, 4.25, 2.64, 4.33 and 1.90. Doubts: the gas sometimes reacted with the film in the learned potential.", "r²SCAN+rVV10": 2.64, "rev-vdW-DF2": 2.64, "PBE0-D3(BJ)": 2.57, "r²SCAN": 3.2}, {"member": "amorphous TiSi₂O₆", "note": "In 5 of 5 cells, r²SCAN+rVV10 gives 1.96, 1.40, 2.12, 1.77 and 1.63. Doubts: the gas sometimes reacted with the film in the learned potential; the film settled round the gas; a lower path may have been missed.", "r²SCAN+rVV10": 1.77, "rev-vdW-DF2": 1.91, "PBE0-D3(BJ)": 1.89, "r²SCAN": 2.28}, {"member": "amorphous silicon oxycarbide with 9% C and no H", "note": "In 4 of 5 cells, r²SCAN+rVV10 gives -0.18, 0.65, 1.81 and 0.94. Doubts: the gas sometimes reacted with the film in the learned potential; the cells with no path may be the higher ones."}, {"member": "borophosphosilicate glass with three B and two P to 14 Si", "note": "Doubts: a lower path may have been missed.", "r²SCAN+rVV10": 1.4, "rev-vdW-DF2": 1.36, "PBE0-D3(BJ)": 1.52, "r²SCAN": 1.88}, {"member": "densified amorphous SiO₂", "note": "In 5 of 5 cells, r²SCAN+rVV10 gives 3.80, 2.55, 3.25, 2.79 and 3.58. Doubts: the gas sometimes reacted with the film in the learned potential; a lower path may have been missed.", "r²SCAN+rVV10": 3.25, "rev-vdW-DF2": 3.35, "PBE0-D3(BJ)": 3.3, "r²SCAN": 3.79}, {"member": "fluorosilicate glass (SiOF) with 7% F", "rev-vdW-DF2": 1.06, "PBE0-D3(BJ)": 1.03, "r²SCAN": 1.38}, {"member": "organosilicate glass (SiCOH) with CH₂ as a quarter of its bridges", "note": "In 2 of 5 cells, r²SCAN+rVV10 gives 3.86 and 0.74. Doubts: the gas sometimes reacted with the film in the learned potential; the cells with no path may be the higher ones; a cell's value may be too low.", "rev-vdW-DF2": 2.28, "PBE0-D3(BJ)": 2.34, "r²SCAN": 2.76}, {"member": "organosilicate glass (SiCOH) with one methyl group to each Si", "note": "In 5 of 5 cells, r²SCAN+rVV10 gives 0.06, 0.96, 0.35, 0.31 and 0.47. Doubts: the gas often reacted with the film in the learned potential; a relaxation failed; a cell's highest top wasn't reached; a lower path may have been missed; a cell's value may be too low.", "rev-vdW-DF2": 0.51, "PBE0-D3(BJ)": 0.51}, {"member": "organosilicate glass (SiCOH) with one methyl group to three Si", "note": "In 5 of 5 cells, r²SCAN+rVV10 gives 0.45, -0.10, 0.83, 0.41 and 0.65. Doubts: a lower path may have been missed.", "rev-vdW-DF2": 0.52, "PBE0-D3(BJ)": 0.49}, {"member": "organosilicate glass (SiCOH) with two methyl groups to three Si", "note": "In 5 of 5 cells, r²SCAN+rVV10 gives 0.65, 0.26, 0.32, 0.33 and 0.11. Doubts: the gas sometimes reacted with the film in the learned potential; a lower path may have been missed; a relaxation failed.", "rev-vdW-DF2": 0.42, "r²SCAN": 0.71}, {"member": "phosphosilicate glass with one P to eight Si", "note": "Doubts: a relaxation failed; a lower path may have been missed.", "r²SCAN+rVV10": 1.45, "rev-vdW-DF2": 1.4, "PBE0-D3(BJ)": 1.5, "r²SCAN": 1.94}, {"member": "porous organosilicate glass (SiCOH) with two methyl groups to three Si", "note": "In 5 of 5 cells, r²SCAN+rVV10 gives -0.27, -0.23, -0.31, -0.24 and -0.31. Doubts: the gas sometimes reacted with the film in the learned potential; a relaxation failed; a cell's value may be too low; a lower path may have been missed; a cell's highest top wasn't reached.", "r²SCAN+rVV10": -0.27, "rev-vdW-DF2": -0.25, "r²SCAN": -0.07}]}, {"quantity": "the barrier to diffusion, which is the highest energy on the lowest endless path minus the lowest site's, in eV", "methods_and_checks": ["Plane-wave PAW DFT in VASP 6.6.1, at Γ, as medians over up to five periodic amorphous cells of about 100 to 150 atoms, each with one whole, neutral molecule or atom of the gas. The cells were quenched by a learned potential, or built by bond switching with an assumed chemistry, and then relaxed by DFT. A learned potential proposed the sites and paths, with N₂ standing in for O₂ and NO, and r²SCAN+rVV10 converged those that decide. The other methods are single points at its structures, and r²SCAN alone lacks long-range dispersion. There is no zero-point or thermal term. Only the whole gas is followed. One that reacts with a film may be held more tightly, or pass through in another form, which these values leave out. r²SCAN+rVV10's medians, with zero-point energy, were compared with measurements by marks that were set beforehand. Plain, melt-quenched amorphous SiO₂ passes, against silica glass. For He, Ne, H₂, O₂, Ar and N₂ the barriers to diffusion are off by 0.11 eV (14%) on average, and the permeabilities, at 200 to 1,000 °C, by a factor of 5. With Kr too, the permeabilities' activation energies are off by 0.16 eV (19%). Ar's barriers are too high, and O₂'s and N₂'s too low. SiO₂ of ordinary density that was built by bond switching is too open: its permeabilities are about 30 times too high, and their activation energies just miss their mark of 25%. A looser set of four barriers to diffusion, whose real films may differ from these cells, is off by 44%, and misses its mark of 35%. He's in amorphous ZrSiO₄ is within 1%, and water's is too low by under 10% in SiO₂ and by about a quarter in porous SiCOH, but H₂'s in hydrogenated carbon is six times too high. Against membranes that probably have pores or defects, with no mark, the activation energies of He and H₂ in SiC:H are six to eight times too high, and in the most methylated SiCOH, He's is about 20% too high and CO₂'s a third of the measured one. So a deposited film may pass a gas far more easily than these cells do. No other member was checked."], "members": [{"member": "amorphous GeS₂", "note": "In 5 of 5 cells, r²SCAN+rVV10 gives 1.33, 1.58, 0.92, 0.94 and 1.35. Doubts: the gas often reacted with the film in the learned potential; in DFT the gas reacts on its path; a cell's highest top wasn't reached; a cell's value may be too low.", "r²SCAN+rVV10": 1.33, "rev-vdW-DF2": 1.31, "r²SCAN": 1.29}, {"member": "amorphous SiOCN with 11% H", "note": "In 2 of 5 cells, r²SCAN+rVV10 gives 0.99 and 0.94. Doubts: the gas sometimes reacted with the film in the learned potential; the cells with no path may be the higher ones.", "PBE0-D3(BJ)": 0.87, "r²SCAN": 1.0}, {"member": "amorphous SiO₂", "note": "In 5 of 5 cells, r²SCAN+rVV10 gives 1.62, 1.84, 2.01, 0.75 and 1.83.", "r²SCAN+rVV10": 1.83, "rev-vdW-DF2": 1.85, "PBE0-D3(BJ)": 1.81, "r²SCAN": 1.88}, {"member": "amorphous SiO₂ of low density", "rev-vdW-DF2": 0.44, "r²SCAN": 0.46}, {"member": "amorphous SiO₂ of ordinary density, built by bond switching", "r²SCAN+rVV10": 1.85, "rev-vdW-DF2": 1.91, "PBE0-D3(BJ)": 1.91, "r²SCAN": 1.97}, {"member": "amorphous SiO₂ with one OH group to six Si", "note": "Doubts: a lower path may have been missed; the film settled round the gas.", "r²SCAN+rVV10": 1.79, "rev-vdW-DF2": 1.9, "PBE0-D3(BJ)": 1.94, "r²SCAN": 1.89}, {"member": "amorphous Si₄O₅N₂", "note": "In 5 of 5 cells, r²SCAN+rVV10 gives 3.02, 4.21, 3.15, 4.50 and 1.88. Doubts: the gas sometimes reacted with the film in the learned potential.", "r²SCAN+rVV10": 3.15, "rev-vdW-DF2": 3.08, "PBE0-D3(BJ)": 3.05, "r²SCAN": 3.21}, {"member": "amorphous TiSi₂O₆", "note": "In 5 of 5 cells, r²SCAN+rVV10 gives 2.41, 2.03, 2.15, 2.34 and 2.34. Doubts: the gas sometimes reacted with the film in the learned potential; the film settled round the gas; a lower path may have been missed.", "r²SCAN+rVV10": 2.34, "rev-vdW-DF2": 2.37, "PBE0-D3(BJ)": 2.38, "r²SCAN": 2.38}, {"member": "amorphous silicon oxycarbide with 9% C and no H", "note": "Doubts: the gas sometimes reacted with the film in the learned potential; the cells with no path may be the higher ones.", "rev-vdW-DF2": 1.56, "PBE0-D3(BJ)": 1.36, "r²SCAN": 1.48}, {"member": "borophosphosilicate glass with three B and two P to 14 Si", "note": "In 5 of 5 cells, r²SCAN+rVV10 gives 1.76, 2.57, 2.06, 1.61 and 1.57. Doubts: a lower path may have been missed.", "r²SCAN+rVV10": 1.76, "rev-vdW-DF2": 1.61, "PBE0-D3(BJ)": 1.71, "r²SCAN": 1.77}, {"member": "densified amorphous SiO₂", "note": "In 5 of 5 cells, r²SCAN+rVV10 gives 2.94, 2.66, 3.02, 2.99 and 3.28. Doubts: the gas sometimes reacted with the film in the learned potential; a lower path may have been missed.", "r²SCAN+rVV10": 2.99, "rev-vdW-DF2": 2.88, "PBE0-D3(BJ)": 2.98, "r²SCAN": 3.02}, {"member": "fluorosilicate glass (SiOF) with 7% F", "note": "In 5 of 5 cells, r²SCAN+rVV10 gives 1.53, 1.39, 1.89, 1.32 and 0.92.", "r²SCAN+rVV10": 1.39, "rev-vdW-DF2": 1.48, "PBE0-D3(BJ)": 1.43, "r²SCAN": 1.43}, {"member": "organosilicate glass (SiCOH) with CH₂ as a quarter of its bridges", "note": "Doubts: the gas sometimes reacted with the film in the learned potential; the cells with no path may be the higher ones; a cell's value may be too low.", "rev-vdW-DF2": 2.8, "PBE0-D3(BJ)": 2.82, "r²SCAN": 2.91}, {"member": "organosilicate glass (SiCOH) with one methyl group to each Si", "note": "In 5 of 5 cells, r²SCAN+rVV10 gives 0.43, 1.34, 0.85, 0.74 and 0.91. Doubts: the gas often reacted with the film in the learned potential; a relaxation failed; a cell's highest top wasn't reached; a lower path may have been missed; a cell's value may be too low.", "rev-vdW-DF2": 0.93, "PBE0-D3(BJ)": 0.89}, {"member": "organosilicate glass (SiCOH) with one methyl group to three Si", "note": "In 5 of 5 cells, r²SCAN+rVV10 gives 0.95, 0.41, 1.33, 0.98 and 1.20. Doubts: a lower path may have been missed.", "rev-vdW-DF2": 1.05, "PBE0-D3(BJ)": 1.03}, {"member": "organosilicate glass (SiCOH) with two methyl groups to three Si", "note": "In 5 of 5 cells, r²SCAN+rVV10 gives 0.98, 0.70, 0.79, 0.78 and 0.60. Doubts: the gas sometimes reacted with the film in the learned potential; a lower path may have been missed; a relaxation failed.", "rev-vdW-DF2": 0.84}, {"member": "phosphosilicate glass with one P to eight Si", "note": "In 5 of 5 cells, r²SCAN+rVV10 gives 1.87, 1.61, 2.31, 1.54 and 1.57. Doubts: a relaxation failed; a lower path may have been missed.", "r²SCAN+rVV10": 1.61, "rev-vdW-DF2": 1.69, "PBE0-D3(BJ)": 1.59, "r²SCAN": 1.65}, {"member": "porous organosilicate glass (SiCOH) with two methyl groups to three Si", "note": "In 5 of 5 cells, r²SCAN+rVV10 gives 0.16, 0.26, 0.12, 0.21 and 0.18. Doubts: the gas sometimes reacted with the film in the learned potential; a relaxation failed; a cell's value may be too low; a lower path may have been missed; a cell's highest top wasn't reached.", "r²SCAN+rVV10": 0.18, "rev-vdW-DF2": 0.18, "r²SCAN": 0.15}]}]}